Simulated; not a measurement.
{"series": "Ga through sheets with no defect", "what_changes": "the sheet", "about": "These values are gathered from the members' own records, and the series may have further members that aren't given here. A pair of members is compared in the methods that have both. The methods disagree on it if two put it in opposite orders, each by more than any stated margin, and it's otherwise too close to tell if one is within that margin. Signs are counted likewise. A percentage is null where the mean size is within the margin. Agreement between methods doesn't show that they're right.", "quantities": [{"quantity": "the barrier for one neutral atom to pass through, from where it lands on the upper face (0 where it falls into the opening; a low one can hide a deep trap, as it leaves out the energy to get away), in eV", "methods_and_checks": ["Plane-wave PAW DFT in our DFT code, on a neutral, free-standing sheet. r²SCAN+rVV10 (in TaS₂ and NbS₂, rev-vdW-DF2) relaxed the minima and paths, which the learned potential PET-MAD-S 1.6 proposed, and the other functionals are single points at its structures. The barriers are unchecked, as we found no measured one for a metal's passage through a known opening. Against related measurements, mostly on supported sheets or bulk crystals, r²SCAN+rVV10 missed two of our marks. Taking a top under the free atom's energy plus 0.3 eV as passable, it gave 4 of 5 reported outcomes (3 of them inferred with DFT's help), but not the only one that was blocked, Au at bilayer silica. For K on graphene it gave a binding 46% (0.46 eV) stronger, and a height just over 7% lower, than those on graphite, against marks of 25% and 7%. It met our marks on 6 bond lengths in graphene's holes (1.2% off on average; 4 are EXAFS fits of N-doped carbon powders) and on adatoms' sites and magnetism (5 of 6 right, but not Co's site). The search can miss a lower path or minimum. A second one, with other random starts and twice the effort, moved 5 of 58 random cases' barriers by over 0.1 eV: one down by 0.4 eV (53%), and four up by 8 to 14%. Another learned potential led DFT to a barrier over 0.1 eV lower in 2 of 27 (by 4 to 5%), and to such a deeper minimum in 1 of 28 (by 7% of its binding). Cells about twice as large moved 10 barriers by 0.05 eV on average (1.5% of their mean, but 45% of the smallest), and their binding energies by up to 7%, though the cases that depend most on the k-mesh weren't among them. In 4 cases VASP, on the same structures, differed by up to 0.02 eV in the barrier (at most 8%) and up to 0.13 eV in the binding energy (29% of that one)."], "members": [{"member": "graphene", "note": "The finer k-mesh moved r²SCAN+rVV10's binding energy from 0.78 to 0.98 eV, so it probably depends on the cell's size too.", "r²SCAN+rVV10": 9.89, "HSE06+rVV10": 10.5, "rev-vdW-DF2": 9.78, "RPBE": 9.4}, {"member": "hexagonal bilayer SiO₂", "r²SCAN+rVV10": 0.75, "HSE06+rVV10": 0.81, "rev-vdW-DF2": 0.91, "RPBE": 1.19}, {"member": "monolayer 1H-MoSe₂", "r²SCAN+rVV10": 3.15, "HSE06+rVV10": 2.93, "rev-vdW-DF2": 3.41, "RPBE": 3.53}, {"member": "monolayer 1H-MoS₂", "r²SCAN+rVV10": 4.98, "HSE06+rVV10": 4.73, "rev-vdW-DF2": 5.25, "RPBE": 5.4}, {"member": "monolayer 1H-MoTe₂", "r²SCAN+rVV10": 2.08, "HSE06+rVV10": 2.2, "rev-vdW-DF2": 2.24, "RPBE": 2.27}, {"member": "monolayer 1H-NbS₂", "rev-vdW-DF2": 4.16, "r²SCAN+rVV10": 4.32, "RPBE": 4.16}, {"member": "monolayer 1H-TaS₂", "rev-vdW-DF2": 4.68, "r²SCAN+rVV10": 4.78, "RPBE": 4.74}, {"member": "monolayer 1H-WSe₂", "r²SCAN+rVV10": 3.45, "HSE06+rVV10": 3.42, "rev-vdW-DF2": 3.72, "RPBE": 3.87}, {"member": "monolayer 1H-WS₂", "r²SCAN+rVV10": 5.61, "HSE06+rVV10": 5.56, "rev-vdW-DF2": 5.87, "RPBE": 6.06}, {"member": "monolayer 1T-HfSe₂", "note": "The finer k-mesh moved r²SCAN+rVV10's barrier from 2.93 to 3.56 eV, so it probably depends on the cell's size too. On that mesh the guest leaves a band partly filled, which at this coverage costs an energy that a lone atom wouldn't pay.", "r²SCAN+rVV10": 3.56, "HSE06+rVV10": 3.58, "rev-vdW-DF2": 3.27, "RPBE": 3.41}, {"member": "monolayer 1T-HfS₂", "note": "The finer k-mesh moved r²SCAN+rVV10's barrier from 3.93 to 4.31 eV, so it probably depends on the cell's size too. On that mesh the guest leaves a band partly filled, which at this coverage costs an energy that a lone atom wouldn't pay.", "r²SCAN+rVV10": 4.31, "HSE06+rVV10": 4.31, "rev-vdW-DF2": 4.18, "RPBE": 4.3}, {"member": "monolayer 1T-PtSe₂", "note": "A trap lies on the path, out of which the atom has to climb about 2.4 eV in r²SCAN+rVV10, more than the barrier from above. The finer k-mesh moved r²SCAN+rVV10's binding energy from 3.08 to 2.79 eV, so it probably depends on the cell's size too.", "r²SCAN+rVV10": 1.46, "HSE06+rVV10": 1.44, "rev-vdW-DF2": 1.66, "RPBE": 1.68}, {"member": "monolayer 1T-PtS₂", "note": "A trap lies on the path, out of which the atom has to climb about 3.6 eV in r²SCAN+rVV10, more than the barrier from above.", "r²SCAN+rVV10": 2.4, "HSE06+rVV10": 2.39, "rev-vdW-DF2": 2.76, "RPBE": 2.8}, {"member": "monolayer 1T-SnS₂", "note": "A trap lies on the path, out of which the atom has to climb about 3.5 eV in r²SCAN+rVV10, more than the barrier from above.", "r²SCAN+rVV10": 3.0, "HSE06+rVV10": 2.88, "rev-vdW-DF2": 2.96, "RPBE": 2.96}, {"member": "monolayer 1T-TiS₂", "r²SCAN+rVV10": 3.23, "HSE06+rVV10": 3.2, "rev-vdW-DF2": 3.25, "RPBE": 3.22}, {"member": "monolayer 1T-ZrS₂", "note": "The finer k-mesh moved r²SCAN+rVV10's barrier from 3.85 to 4.33 eV, so it probably depends on the cell's size too. On that mesh the guest leaves a band partly filled, which at this coverage costs an energy that a lone atom wouldn't pay.", "r²SCAN+rVV10": 4.33, "HSE06+rVV10": 4.4, "rev-vdW-DF2": 4.17, "RPBE": 4.13}, {"member": "monolayer GaS", "r²SCAN+rVV10": 1.75, "HSE06+rVV10": 1.77, "rev-vdW-DF2": 2.05, "RPBE": 2.14}, {"member": "monolayer GaSe", "note": "The finer k-mesh moved r²SCAN+rVV10's binding energy from 0.90 to 0.78 eV, so it probably depends on the cell's size too.", "r²SCAN+rVV10": 1.47, "HSE06+rVV10": 1.52, "rev-vdW-DF2": 1.59, "RPBE": 1.6}, {"member": "monolayer InSe", "note": "The finer k-mesh moved r²SCAN+rVV10's binding energy from 1.30 to 1.03 eV, so it probably depends on the cell's size too. On that mesh the guest leaves a band partly filled, which at this coverage costs an energy that a lone atom wouldn't pay. The finer k-mesh moved r²SCAN+rVV10's barrier from 1.35 to 1.12 eV, so it probably depends on the cell's size too. On that mesh the guest leaves a band partly filled, which at this coverage costs an energy that a lone atom wouldn't pay.", "r²SCAN+rVV10": 1.12, "HSE06+rVV10": 1.15, "rev-vdW-DF2": 1.51, "RPBE": 1.48}, {"member": "monolayer h-BN", "r²SCAN+rVV10": 7.11, "HSE06+rVV10": 7.45, "rev-vdW-DF2": 7.13, "RPBE": 6.78}], "agreement": {"margin": 0.1, "all methods": {"on_each_member's_sign": {"agree": 20, "disagree": 0}, "on_each_pair's_order": {"agree": 180, "disagree": 3, "too_close_to_tell": 7}}, "rev-vdW-DF2 against r²SCAN+rVV10": {"on_each_member's_sign": {"agree": 20, "disagree": 0}, "on_each_pair's_order": {"agree": 181, "disagree": 2, "too_close_to_tell": 7}, "mean_difference": 0.09, "mean_absolute_difference_as_percent_of_the_mean_size": 5.2, "mean_absolute_difference_in_changes_between_members_as_percent_of_their_mean_size": 9.8}, "RPBE against r²SCAN+rVV10": {"on_each_member's_sign": {"agree": 20, "disagree": 0}, "on_each_pair's_order": {"agree": 183, "disagree": 2, "too_close_to_tell": 5}, "mean_difference": 0.118, "mean_absolute_difference_as_percent_of_the_mean_size": 7.2, "mean_absolute_difference_in_changes_between_members_as_percent_of_their_mean_size": 13.8}, "HSE06+rVV10 against r²SCAN+rVV10": {"on_each_member's_sign": {"agree": 18, "disagree": 0}, "on_each_pair's_order": {"agree": 149, "disagree": 0, "too_close_to_tell": 4}, "mean_difference": 0.0328, "mean_absolute_difference_as_percent_of_the_mean_size": 3.2, "mean_absolute_difference_in_changes_between_members_as_percent_of_their_mean_size": 7.6}}}, {"quantity": "the atom's binding energy in the deepest minimum that was found at the opening with the sheet's atoms in their places, from the free atom (positive where it binds), in eV", "methods_and_checks": ["Plane-wave PAW DFT in our DFT code, on a neutral, free-standing sheet. r²SCAN+rVV10 (in TaS₂ and NbS₂, rev-vdW-DF2) relaxed the minima and paths, which the learned potential PET-MAD-S 1.6 proposed, and the other functionals are single points at its structures. The barriers are unchecked, as we found no measured one for a metal's passage through a known opening. Against related measurements, mostly on supported sheets or bulk crystals, r²SCAN+rVV10 missed two of our marks. Taking a top under the free atom's energy plus 0.3 eV as passable, it gave 4 of 5 reported outcomes (3 of them inferred with DFT's help), but not the only one that was blocked, Au at bilayer silica. For K on graphene it gave a binding 46% (0.46 eV) stronger, and a height just over 7% lower, than those on graphite, against marks of 25% and 7%. It met our marks on 6 bond lengths in graphene's holes (1.2% off on average; 4 are EXAFS fits of N-doped carbon powders) and on adatoms' sites and magnetism (5 of 6 right, but not Co's site). The search can miss a lower path or minimum. A second one, with other random starts and twice the effort, moved 5 of 58 random cases' barriers by over 0.1 eV: one down by 0.4 eV (53%), and four up by 8 to 14%. Another learned potential led DFT to a barrier over 0.1 eV lower in 2 of 27 (by 4 to 5%), and to such a deeper minimum in 1 of 28 (by 7% of its binding). Cells about twice as large moved 10 barriers by 0.05 eV on average (1.5% of their mean, but 45% of the smallest), and their binding energies by up to 7%, though the cases that depend most on the k-mesh weren't among them. In 4 cases VASP, on the same structures, differed by up to 0.02 eV in the barrier (at most 8%) and up to 0.13 eV in the binding energy (29% of that one)."], "members": [{"member": "graphene", "note": "The finer k-mesh moved r²SCAN+rVV10's binding energy from 0.78 to 0.98 eV, so it probably depends on the cell's size too.", "r²SCAN+rVV10": 0.98, "HSE06+rVV10": 1.0, "rev-vdW-DF2": 1.02, "RPBE": 0.48}, {"member": "hexagonal bilayer SiO₂", "r²SCAN+rVV10": 0.23, "HSE06+rVV10": 0.18, "rev-vdW-DF2": 0.2, "RPBE": -0.45}, {"member": "monolayer 1H-MoSe₂", "r²SCAN+rVV10": 1.25, "HSE06+rVV10": 1.35, "rev-vdW-DF2": 1.12, "RPBE": 0.58}, {"member": "monolayer 1H-MoS₂", "r²SCAN+rVV10": 1.42, "HSE06+rVV10": 1.51, "rev-vdW-DF2": 1.31, "RPBE": 0.76}, {"member": "monolayer 1H-MoTe₂", "r²SCAN+rVV10": 1.39, "HSE06+rVV10": 1.64, "rev-vdW-DF2": 1.24, "RPBE": 0.76}, {"member": "monolayer 1H-NbS₂", "rev-vdW-DF2": 3.43, "r²SCAN+rVV10": 3.22, "RPBE": 2.85}, {"member": "monolayer 1H-TaS₂", "rev-vdW-DF2": 3.24, "r²SCAN+rVV10": 3.06, "RPBE": 2.68}, {"member": "monolayer 1H-WSe₂", "r²SCAN+rVV10": 0.93, "HSE06+rVV10": 0.93, "rev-vdW-DF2": 0.96, "RPBE": 0.47}, {"member": "monolayer 1H-WS₂", "r²SCAN+rVV10": 0.96, "HSE06+rVV10": 1.0, "rev-vdW-DF2": 0.89, "RPBE": 0.3}, {"member": "monolayer 1T-HfSe₂", "note": "The finer k-mesh moved r²SCAN+rVV10's barrier from 2.93 to 3.56 eV, so it probably depends on the cell's size too. On that mesh the guest leaves a band partly filled, which at this coverage costs an energy that a lone atom wouldn't pay.", "r²SCAN+rVV10": 2.17, "HSE06+rVV10": 2.2, "rev-vdW-DF2": 2.25, "RPBE": 1.78}, {"member": "monolayer 1T-HfS₂", "note": "The finer k-mesh moved r²SCAN+rVV10's barrier from 3.93 to 4.31 eV, so it probably depends on the cell's size too. On that mesh the guest leaves a band partly filled, which at this coverage costs an energy that a lone atom wouldn't pay.", "r²SCAN+rVV10": 2.21, "HSE06+rVV10": 2.21, "rev-vdW-DF2": 2.31, "RPBE": 1.83}, {"member": "monolayer 1T-PtSe₂", "note": "In its deepest minimum the guest has taken the site of one Pt, which it has pushed 1.5 Å away. That minimum still counts, as that atom keeps at least half of its bonds. The finer k-mesh moved r²SCAN+rVV10's binding energy from 3.08 to 2.79 eV, so it probably depends on the cell's size too.", "r²SCAN+rVV10": 2.79, "HSE06+rVV10": 2.68, "rev-vdW-DF2": 2.38, "RPBE": 1.93}, {"member": "monolayer 1T-PtS₂", "note": "In its deepest minimum the guest has taken the site of one Pt, which it has pushed 1.5 Å away. That minimum still counts, as that atom keeps at least half of its bonds.", "r²SCAN+rVV10": 3.02, "HSE06+rVV10": 2.88, "rev-vdW-DF2": 2.55, "RPBE": 2.09}, {"member": "monolayer 1T-SnS₂", "note": "In r²SCAN+rVV10 a minimum with an atom of the sheet out of its place lies 0.68 eV deeper.", "r²SCAN+rVV10": 2.25, "HSE06+rVV10": 2.21, "rev-vdW-DF2": 2.41, "RPBE": 1.85}, {"member": "monolayer 1T-TiS₂", "r²SCAN+rVV10": 2.99, "HSE06+rVV10": 2.81, "rev-vdW-DF2": 2.95, "RPBE": 2.47}, {"member": "monolayer 1T-ZrS₂", "note": "The finer k-mesh moved r²SCAN+rVV10's barrier from 3.85 to 4.33 eV, so it probably depends on the cell's size too. On that mesh the guest leaves a band partly filled, which at this coverage costs an energy that a lone atom wouldn't pay.", "r²SCAN+rVV10": 2.47, "HSE06+rVV10": 2.43, "rev-vdW-DF2": 2.52, "RPBE": 2.07}, {"member": "monolayer GaS", "r²SCAN+rVV10": 0.78, "HSE06+rVV10": 0.81, "rev-vdW-DF2": 0.94, "RPBE": 0.46}, {"member": "monolayer GaSe", "note": "The finer k-mesh moved r²SCAN+rVV10's binding energy from 0.90 to 0.78 eV, so it probably depends on the cell's size too.", "r²SCAN+rVV10": 0.78, "HSE06+rVV10": 0.81, "rev-vdW-DF2": 0.95, "RPBE": 0.48}, {"member": "monolayer InSe", "note": "The finer k-mesh moved r²SCAN+rVV10's binding energy from 1.30 to 1.03 eV, so it probably depends on the cell's size too. On that mesh the guest leaves a band partly filled, which at this coverage costs an energy that a lone atom wouldn't pay. The finer k-mesh moved r²SCAN+rVV10's barrier from 1.35 to 1.12 eV, so it probably depends on the cell's size too. On that mesh the guest leaves a band partly filled, which at this coverage costs an energy that a lone atom wouldn't pay.", "r²SCAN+rVV10": 1.03, "HSE06+rVV10": 1.07, "rev-vdW-DF2": 1.35, "RPBE": 0.78}, {"member": "monolayer h-BN", "r²SCAN+rVV10": 0.32, "HSE06+rVV10": 0.31, "rev-vdW-DF2": 0.31, "RPBE": -0.07}], "agreement": {"margin": 0.1, "all methods": {"on_each_member's_sign": {"agree": 18, "disagree": 1, "too_close_to_tell": 1}, "on_each_pair's_order": {"agree": 160, "disagree": 5, "too_close_to_tell": 25}}, "rev-vdW-DF2 against r²SCAN+rVV10": {"on_each_member's_sign": {"agree": 20, "disagree": 0}, "on_each_pair's_order": {"agree": 161, "disagree": 3, "too_close_to_tell": 26}, "mean_difference": 0.004, "mean_absolute_difference_as_percent_of_the_mean_size": 8.5, "mean_absolute_difference_in_changes_between_members_as_percent_of_their_mean_size": 18.9}, "RPBE against r²SCAN+rVV10": {"on_each_member's_sign": {"agree": 18, "disagree": 1, "too_close_to_tell": 1}, "on_each_pair's_order": {"agree": 160, "disagree": 4, "too_close_to_tell": 26}, "mean_difference": -0.508, "mean_absolute_difference_as_percent_of_the_mean_size": 29.6, "mean_absolute_difference_in_changes_between_members_as_percent_of_their_mean_size": 18.4}, "HSE06+rVV10 against r²SCAN+rVV10": {"on_each_member's_sign": {"agree": 18, "disagree": 0}, "on_each_pair's_order": {"agree": 140, "disagree": 0, "too_close_to_tell": 13}, "mean_difference": 0.00333, "mean_absolute_difference_as_percent_of_the_mean_size": 4.3, "mean_absolute_difference_in_changes_between_members_as_percent_of_their_mean_size": 10.0}}}]}